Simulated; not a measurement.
{"formula": "Rb2Sb2OF10", "space_group": "P2_1/c", "property": "band gap under pressure", "method": {"name": "r²SCAN, from cells of slightly less and more volume with the shape and atoms relaxed, at 0 K", "program": "dft", "known_error": "In our tests of r²SCAN on nine mostly stiff crystals without moments, the gap's dE/d ln V was on average 1.0 eV from the measured one and its dE/dP 7 meV per GPa, though a soft crystal's error per GPa can be many times that."}, "notes": ["The slopes leave out spin–orbit coupling, which can change them.", "The remaining notes are on the crystal's structure and ground state.", "The gap of a halide in r²SCAN is typically 25 to 35% too narrow, by our tests."], "caution": "Some of these results are doubtful; see the notes after them.", "values": {"gap_slope_with_pressure_meV_per_GPa": 32.2, "gap_slope_with_log_volume_eV": -0.48, "least_direct_gap_slope_with_log_volume_eV": -0.48, "hydrostatic_bulk_modulus_GPa": 15.0}, "structure": {"cell": {"a": 7.993, "b": 15.183, "c": 10.815, "beta": 129.81}, "sites": [["Rb", "4e", 0.0393, 0.0438, 0.3334], ["Rb", "4e", 0.286, 0.1822, 0.0398], ["Sb", "4e", 0.1619, 0.7411, 0.9426], ["Sb", "4e", 0.4297, 0.5733, 0.6889], ["O", "4e", 0.1985, 0.6578, 0.5656], ["F", "4e", 0.0144, 0.682, 0.0043], ["F", "4e", 0.1111, 0.2107, 0.2391], ["F", "4e", 0.0987, 0.6416, 0.8115], ["F", "4e", 0.2611, 0.5017, 0.717], ["F", "4e", 0.287, 0.7022, 0.3612], ["F", "4e", 0.3155, 0.5044, 0.5014], ["F", "4e", 0.3413, 0.512, 0.1867], ["F", "4e", 0.381, 0.1333, 0.8319], ["F", "4e", 0.44, 0.1323, 0.6124], ["F", "4e", 0.4296, 0.6888, 0.1145]], "relaxed_in": "r²SCAN", "starting_structure": "a calculated one from the Materials Project"}, "ground_state": {"method": "r²SCAN", "program": "dft", "energy_above_hull_meV_per_atom": 0, "band_gap_eV": 5.0, "band_gap_with_spin_orbit_eV": 5.01, "magnetic_order": "none"}, "notes_on_the_results": {"notes": ["With 2% less and more volume (steps of 0.02 in ln V), and the shape and atoms relaxed, the pressure changes by +0.32 and −0.28 GPa, which is a bulk modulus of 15.0 GPa. Each 1% of volume changes a by 0.36%, b by 0.42% and c by 0.40%, and the angles too.", "The r²SCAN gap changes by +10 meV when squeezed and by −10 meV when stretched, so dE/d ln V is −0.48 eV and dE/dP is 32.2 meV per GPa.", "The gap stays direct, so the least direct gap has nearly the same slope.", "A slope of under 1 eV in the volume is within the method's error, so even its sign is unsure."]}, "run_times": {"this_property": ["r²SCAN relaxation in a fixed cell, 9 runs (60 atoms, 48 k-points): from 86 s (2 steps) to 3.1 min (4 steps) on 16 vCPUs (Intel Xeon), summing to 20 min.", "r²SCAN single point with band energies, 3 runs (60 atoms, 12 k-points): from 49 s (bands at 41 k-points) to 1.9 min (bands at 40 k-points) on 16 vCPUs (Intel Xeon), summing to 3.8 min.", "Together these used 6.3 vCPU-hours."]}}